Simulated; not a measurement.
{"formula": "Cd2SnO4", "space_group": "Pbam", "property": "Bader charges", "method": {"name": "r²SCAN, with Bader's analysis of the density", "program": "our DFT code", "known_error": "In our tests on over 100 crystals, our DFT code's and VASP's mean charges of an element differed by 0.01 e in the median, and by about 0.3 e at most, in perchlorates, where our DFT code's match a calculation with all the electrons."}, "notes": ["A Bader charge is not an oxidation state: in a salt it's usually smaller, and in an alloy it also counts how the atoms share the space.", "Our own script averages the atoms' charges, and gives any maximum of the density on a bond between two like atoms of a non-metal or metalloid to those atoms.", "The values leave out spin–orbit coupling.", "The remaining notes are on the crystal's structure and ground state.", "The gap of an oxide of Zn, Cd, In or tetravalent Sn in r²SCAN is often half the real one."], "values": {"mean_charges_e": {"Cd": 1.3, "Sn": 2.52, "O": -1.28}, "mean_basin_volumes_Å3": {"Cd": 14.2, "Sn": 10.1, "O": 12.6}}, "structure": {"cell": {"a": 5.586, "b": 9.935, "c": 3.2}, "sites": [["Cd", "4g", 0.06, 0.3233, 0], ["Sn", "2b", 0, 0, 0.5], ["O", "4g", 0.2343, 0.0408, 0], ["O", "4h", 0.1361, 0.8082, 0.5]], "relaxed_in": "r²SCAN", "starting_structure": "a measured one from the Crystallography Open Database"}, "ground_state": {"method": "r²SCAN", "program": "our DFT code", "energy_above_hull_meV_per_atom": 0, "magnetic_order": "none"}, "run_times": {"this_property": ["Our DFT code, r²SCAN single point with Bader charges (14 atoms, 216 k-points): 22 s on 4 vCPUs (AMD EPYC)."]}}